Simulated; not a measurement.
{"formula": "BaNb(BO3)2", "space_group": "R-3", "property": "band gap and magnetic moments under pressure", "method": {"name": "r²SCAN, from cells of slightly less and more volume with the shape and atoms relaxed, at 0 K", "program": "dft", "known_error": "In our tests of r²SCAN on nine mostly stiff crystals without moments, the gap's dE/d ln V was on average 1.0 eV from the measured one and its dE/dP 7 meV per GPa, though a soft crystal's error per GPa can be many times that, and those tests say nothing of a magnet's slopes."}, "notes": ["The remaining notes are on the crystal's structure and ground state.", "r²SCAN can choose the wrong magnetic order, or give one to a crystal that really has none."], "caution": "Some of these results are doubtful; see the notes after them.", "structure": {"cell": {"a": 5.197, "c": 16.386}, "sites": [["Ba", "3a", 0, 0, 0], ["Nb", "3b", 0, 0, 0.5], ["B", "6c", 0, 0, 0.2362], ["O", "18f", 0.0333, 0.4733, 0.9053]], "relaxed_in": "r²SCAN", "starting_structure": "a calculated one from the Alexandria database"}, "values": {"gap_slope_with_pressure_meV_per_GPa": -9.9, "gap_slope_with_log_volume_eV": 0.81, "least_direct_gap_slope_with_log_volume_eV": 0.26, "log_moment_slope_with_log_volume": 0.27, "hydrostatic_bulk_modulus_GPa": 81.3}, "ground_state": {"method": "r²SCAN", "program": "dft", "energy_above_hull_meV_per_atom": 52, "band_gap_eV": 0.45, "magnetic_order": "antiferromagnetic", "kind_of_order_is_decided_in_this_method": false}, "notes_on_the_results": {"notes": ["With 2% less and more volume (steps of 0.02 in ln V), and the shape and atoms relaxed, in the same magnetic order, the pressure changes by +1.70 and −1.56 GPa, which is a bulk modulus of 81.3 GPa. Each 1% of volume changes a by 0.07% and c by 0.86%.", "The r²SCAN gap changes by −17 meV when squeezed and by +16 meV when stretched, so dE/d ln V is 0.81 eV and dE/dP is −9.9 meV per GPa.", "The least direct gap changes by −5 meV when squeezed and by +6 meV when stretched, so its dE/d ln V is 0.26 eV and its dE/dP is −3.2 meV per GPa.", "The integral of the spin density's size, which is 0.10 μB per atom, changes by −0.57% when squeezed and by +0.51% when stretched, so d ln m/d ln V is 0.27.", "A slope of under 1 eV in the volume is within the method's error, so even its sign is unsure.", "The remaining notes are on the crystal's structure and ground state.", "The magnetic order is undecided, since the lowest states are too close to rank with confidence.", "The gap depends on the order: in r²SCAN and on the same k-points, another state, with a net moment of 1.0 μB per formula unit, has a gap that is 0.07 eV narrower.", "Without a U, the gap in r²SCAN of a compound with moments on an open d shell can be several times too narrow."]}, "run_times": {"this_property": ["r²SCAN relaxation in a fixed cell, 9 runs (20 atoms, 144 k-points, spin-polarised): from 23 s (1 step) to 77 s (6 steps) on 16 vCPUs, summing to 7.0 min.", "r²SCAN single point with band energies, 3 runs (20 atoms, 144 k-points, bands at 82 k-points, spin-polarised): 20 to 25 s each on 16 vCPUs, summing to 68 s.", "Together these used 2.2 vCPU-hours."]}}